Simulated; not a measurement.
{"formula": "MnTiV4O12", "space_group": "C2", "property": "altermagnetism and spin splitting", "method": {"name": "r²SCAN+U (U = 1.7 eV on Mn, 1.4 eV on Ti and 1 eV on V)", "program": "dft", "known_error": "Its classing of a given order agreed with a second analysis for all 137 antiferromagnets in our tests, so it is as sure as the calculated order and structure."}, "notes": ["These values belong to the calculated collinear order, which may well not be the real one, and another order would have others.", "The remaining notes are on the crystal's structure and ground state.", "In our tests on oxides, the gap in r²SCAN with a U missed measured ones by 0.5 eV on average, and was about as often too wide as too narrow.", "r²SCAN+U can choose the wrong magnetic order, or give one to a crystal that really has none."], "caution": "The crystal's structure or ground state is in some doubt; see the notes after the results.", "structure": {"cell": {"a": 10.503, "b": 8.955, "c": 5.562, "beta": 107.85}, "sites": [["Mn", "2a", 0, -0.0131, 0], ["Ti", "2b", 0, 0.1646, 0.5], ["V", "4c", 0.2193, 0.6828, 0.0512], ["V", "4c", 0.2197, 0.4779, 0.5696], ["O", "4c", 0.1051, 0.0189, 0.3983], ["O", "4c", 0.1082, 0.1595, 0.8615], ["O", "4c", 0.1272, 0.3224, 0.4703], ["O", "4c", 0.162, 0.5841, 0.2539], ["O", "4c", 0.1545, 0.6196, 0.7461], ["O", "4c", 0.1835, 0.8696, 1.0763]], "relaxed_in": "r²SCAN+U (U = 1.7 eV on Mn, 1.4 eV on Ti and 1 eV on V)", "starting_structure": "a calculated one from the Materials Project"}, "values": {"is_altermagnet": false, "largest_spin_moment_within_a_sphere_μB": 4.16}, "ground_state": {"method": "r²SCAN+U", "program": "dft", "energy_above_hull_meV_per_atom": 58, "magnetic_order": "antiferromagnetic", "kind_of_order_is_decided_in_this_method": false}, "notes_on_the_results": {"notes": ["In the calculated order, spins are parallel out to 4.44 Å, and opposed in all of the V2–V2 pairs at 4.62 Å and in none of the Mn–V2 pairs at 4.94 Å. An element's sites are numbered as they come in the structure. The real crystal's pattern can be another.", "It isn't an altermagnet, since a translation takes one spin's atoms to the other's, which makes the two spins' bands the same at every k-point. None of the orders that were searched is one.", "The remaining notes are on the crystal's structure and ground state.", "The crystal's relaxation moved far from the starting structure.", "The magnetic order is undecided, since the lowest states are too close to rank with confidence.", "The gap depends on the order: in r²SCAN+U and on the same k-points, another state, with a net moment of 7.0 μB per formula unit, has a gap that is 0.27 eV narrower."]}}